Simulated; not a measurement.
{"formula": "MgGeO3", "space_group": "Cmcm", "property": "infrared spectrum", "method": {"name": "r²SCAN, from the harmonic vibrations at Γ and the Born charges", "program": "dft", "known_error": "In our tests of r²SCAN on 200 measured infrared and Raman lines of 41 crystals, half of the frequencies were within 1.6% and nine in ten within 7%, soft ones worst, but no intensity was compared with a measurement."}, "notes": ["By symmetry, the optical modes are 4Ag + 3B1g + B2g + 4B3g, seen in Raman spectra alone; 5B1u + 5B2u + 3B3u, seen in infrared spectra alone; and 2Au, seen in neither.", "Only a few kinds of bond are examined in naming a mode's motion, so it may also stretch others.", "The lines are at their harmonic, transverse frequencies. Stability away from Γ wasn't calculated. Intensities are areas, averaged over directions and for a mole of the formula as it's written. A relative one has the largest as 100, and is null where symmetry forbids the line. Brackets give the direction of the field that is absorbed. Only the main shares of the kinetic energy are given.", "The remaining notes are on the crystal's structure and ground state.", "The gap in r²SCAN is typically 20 to 30% too narrow, by our tests."], "caution": "The crystal's structure or ground state is in some doubt; see the notes after the results.", "values": {"infrared_active_lines": 13, "strongest_line_cm-1": 380, "its_intensity_km_per_mol": 1316, "total_intensity_km_per_mol": 3661, "highest_polar_longitudinal_frequency_cm-1": 783, "lines": [{"frequency_cm-1": 128, "symmetry": "Au", "relative_intensity": null, "raman_active": false, "kinetic_energy": "Ge 80%, O 20%"}, {"frequency_cm-1": 134, "symmetry": "B1u (∥ c)", "relative_intensity": 31, "raman_active": false, "kinetic_energy": "Mg 80%, O 15%", "motion": "stretches Mg–O"}, {"frequency_cm-1": 181, "symmetry": "B1g", "relative_intensity": null, "raman_active": true, "kinetic_energy": "Mg 83%, O 17%"}, {"frequency_cm-1": 201, "symmetry": "B3u (∥ a)", "relative_intensity": 0, "raman_active": false, "kinetic_energy": "Mg 63%, Ge 28%"}, {"frequency_cm-1": 212, "symmetry": "B1u (∥ c)", "relative_intensity": 0, "raman_active": false, "kinetic_energy": "Ge 60%, O 40%"}, {"frequency_cm-1": 246, "symmetry": "B3g", "relative_intensity": null, "raman_active": true, "kinetic_energy": "Mg 92%", "motion": "stretches Mg–O"}, {"frequency_cm-1": 275, "symmetry": "Ag", "relative_intensity": null, "raman_active": true, "kinetic_energy": "Mg 69%, O 31%", "motion": "stretches Mg–O"}, {"frequency_cm-1": 305, "symmetry": "B2u (∥ b)", "relative_intensity": 0, "raman_active": false, "kinetic_energy": "Ge 81%, O 19%"}, {"frequency_cm-1": 315, "symmetry": "B1u (∥ c)", "relative_intensity": 41, "raman_active": false, "kinetic_energy": "O 55%, Ge 43%"}, {"frequency_cm-1": 317, "symmetry": "B3g", "relative_intensity": null, "raman_active": true, "kinetic_energy": "O 99%", "motion": "stretches Mg–O"}, {"frequency_cm-1": 342, "symmetry": "B2u (∥ b)", "relative_intensity": 52, "raman_active": false, "kinetic_energy": "Mg 60%, O 40%", "motion": "stretches Mg–O"}, {"frequency_cm-1": 380, "symmetry": "B3u (∥ a)", "relative_intensity": 100, "raman_active": false, "kinetic_energy": "O 66%, Ge 20%", "motion": "stretches Mg–O and Ge–O"}, {"frequency_cm-1": 383, "symmetry": "B2g", "relative_intensity": null, "raman_active": true, "kinetic_energy": "O 100%", "motion": "stretches Ge–O"}, {"frequency_cm-1": 402, "symmetry": "Au", "relative_intensity": null, "raman_active": false, "kinetic_energy": "O 80%, Ge 20%", "motion": "stretches Ge–O"}, {"frequency_cm-1": 406, "symmetry": "B1g", "relative_intensity": null, "raman_active": true, "kinetic_energy": "O 96%", "motion": "stretches Ge–O"}, {"frequency_cm-1": 409, "symmetry": "Ag", "relative_intensity": null, "raman_active": true, "kinetic_energy": "O 71%, Mg 29%"}, {"frequency_cm-1": 453, "symmetry": "B1g", "relative_intensity": null, "raman_active": true, "kinetic_energy": "O 87%", "motion": "stretches Mg–O"}, {"frequency_cm-1": 481, "symmetry": "B1u (∥ c)", "relative_intensity": 9, "raman_active": false, "kinetic_energy": "O 59%, Ge 41%", "motion": "stretches Ge–O"}, {"frequency_cm-1": 487, "symmetry": "B3u (∥ a)", "relative_intensity": 2, "raman_active": false, "kinetic_energy": "O 92%"}, {"frequency_cm-1": 515, "symmetry": "B2u (∥ b)", "relative_intensity": 7, "raman_active": false, "kinetic_energy": "Ge 40%, O 38%, Mg 22%"}, {"frequency_cm-1": 556, "symmetry": "B2u (∥ b)", "relative_intensity": 16, "raman_active": false, "kinetic_energy": "O 90%"}, {"frequency_cm-1": 574, "symmetry": "Ag", "relative_intensity": null, "raman_active": true, "kinetic_energy": "O 99%", "motion": "stretches Mg–O"}, {"frequency_cm-1": 609, "symmetry": "B3g", "relative_intensity": null, "raman_active": true, "kinetic_energy": "O 96%", "motion": "stretches Ge–O"}, {"frequency_cm-1": 629, "symmetry": "B2u (∥ b)", "relative_intensity": 5, "raman_active": false, "kinetic_energy": "O 80%, Ge 19%"}, {"frequency_cm-1": 668, "symmetry": "Ag", "relative_intensity": null, "raman_active": true, "kinetic_energy": "O 99%", "motion": "stretches Ge–O and Mg–O"}, {"frequency_cm-1": 681, "symmetry": "B1u (∥ c)", "relative_intensity": 14, "raman_active": false, "kinetic_energy": "O 98%", "motion": "stretches Ge–O"}, {"frequency_cm-1": 753, "symmetry": "B3g", "relative_intensity": null, "raman_active": true, "kinetic_energy": "O 96%", "motion": "stretches Ge–O"}]}, "structure": {"cell": {"a": 2.809, "b": 9.342, "c": 6.931}, "sites": [["Mg", "4c", 0, 0.26, 0.25], ["Ge", "4a", 0, 0, 0], ["O", "4c", 0, 0.9169, 0.25], ["O", "8f", 0, 0.3691, 0.5599]], "relaxed_in": "r²SCAN", "starting_structure": "a calculated one from the Materials Project"}, "ground_state": {"method": "r²SCAN", "program": "dft", "energy_above_hull_meV_per_atom": 140, "magnetic_order": "none"}, "notes_on_the_results": {"notes": ["The Born charges, as means over directions and each element's atoms, are 2.31 for Mg, 3.85 for Ge and −2.05 for O. A line's dipole needn't follow from the mean Born charges, since their principal values run from 2.96 to 4.46 for Ge and from −2.71 to −1.61 for O.", "The remaining notes are on the crystal's structure and ground state.", "The crystal lies 140 meV per atom above another structure of this formula, a measured one (COD 9000963) in space group C2/c."]}, "run_times": {"this_property": ["r²SCAN DFPT Γ-point phonons, permittivity and Born charges with their ground state (10 atoms, 120 k-points, further k-points of its own for the field's response): 12 s on 16 vCPUs (AMD EPYC)."]}}